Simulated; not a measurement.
{"formula": "Mo3Se4", "space_group": "R-3", "property": "phonon-limited electrical resistivity", "method": {"name": "An attempt at harmonic phonons and their coupling to the electrons by linear response in r²SCAN, without spin–orbit coupling, and then at the Boltzmann equation, whose result our own script scales to the converged plasma energy", "program": "dft"}, "notes": ["The DFT code relaxed the crystal again in r²SCAN, where its volume is the same. Linear response gave its harmonic phonons and their coupling to the electrons, on a mesh that stands for a supercell 11 Å wide. The electrons' smearing of 0.4 eV, with which the phonons were calculated, can hide a weak charge-density wave. For the sums over the Fermi surface, the phonons and their coupling were interpolated onto a much denser mesh."], "caution": "Some of these results are doubtful; see the notes after them.", "structure": {"cell": {"a": 9.731, "c": 11.362}, "sites": [["Mo", "18f", 0.0148, 0.164, 0.3993], ["Se", "6c", 0, 0, 0.2208], ["Se", "18f", 0.0118, 0.3751, 0.25]], "relaxed_in": "r²SCAN", "starting_structure": "a measured one from the Crystallography Open Database"}, "values": {"resistivity_300K_microohm_cm": null}, "ground_state": {"method": "r²SCAN", "program": "dft", "energy_above_hull_meV_per_atom": 38, "magnetic_order": "none"}, "notes_on_the_results": {"notes": ["No value is given. It is a semimetal or a poor metal, with a plasma energy of 0.8 eV in r²SCAN, whose few carriers depend too much on the functional and the mesh.", "The run's numbers follow all the same. They may be far off.", "By the Boltzmann equation, phonons give a perfect crystal 732 μΩ cm at 300 K, as the inverse of its mean conductivity. It is 573 in the plane of a and b, and 1644 along c.", "Carriers, in r²SCAN: a plasma energy of 0.84 eV, 0.25 states per eV per atom at the Fermi level, and a root mean square speed of 0.15 × 10⁶ m/s. The plasma energy is a root mean square over directions. It is 0.944 in the plane of a and b, and 0.563 along c. The density of states is averaged over much less than 0.1 eV, and a mean over that range differs from it.", "Scattering: λ = 0.45, and λ_tr = 0.41 with each collision counted by how much it turns the current. Half of λ_tr comes from phonons under 11.8 meV. The lifetime, by Drude's formula, is 9.54 fs.", "In μΩ cm, the resistivity is 1207 λ_tr over the square of the plasma energy in eV, times 0.97 for how fully 300 K excites the phonons, and times 1.06 for the rest: the current favours the states that scatter least, and the bands change within kT of the Fermi level. With only the temperature and the phonons' excitation changed, as in Ziman's formula, it rises by 0.352% per K at 300 K, and falls to 1.4e+02 μΩ cm at 77 K, where that formula errs high. Half of the resistivity at 77 K comes from phonons under 10.8 meV.", "The mean free path, weighted by the current, is 1.63 nm. That is so short that a real crystal's resistivity would begin to saturate, below this value. A square wire 8 nm wide along a, the best of three directions at right angles, would have 662 μΩ cm, if its walls scatter every electron diffusely. Wires in other directions may differ: in our two tests on cubic metals, they gave up to 7% more in NiAl, and about twice as much in ReO₃.", "By Drude's formula, the resistivity is scaled from the plasma energy on the Fermi surface's mesh to the converged one. The mean free path isn't scaled, and its change with the mesh isn't given. With an eighth of the points on the mesh for the Fermi surface, the resistivity comes out 18% higher, and changes by up to 19% along single directions, and the wire's differs by 24%. The density of states on the mesh for the Fermi surface is 17% below the converged one, so λ is probably about as much too low. The figure that is given for the states at the Fermi level is the converged one, and not the mesh's. The phonons' own mesh wasn't refined. At q = (0, 1, 0.5) and q = (0.5, 0, 0.5) in the reciprocal axes of the cell that is given, where a distortion would double the primitive cell, the phonons are merely interpolated, so an instability there could be missed.", "The remaining notes are on the crystal's structure and ground state.", "Its volume ends 5% larger than in the measured structure from which it began, which is beyond the usual error."], "on_the_method": {"known_error": "In our tests it gave 0.35 to 1.6 times the measured resistivities of 37 compounds, and typically 0.85 times. Those runs had passed the checks that this one failed."}}, "run_times": {"this_property": ["r²SCAN single point (14 atoms, 32 k-points): 17 s on 4 vCPUs (Intel Xeon).", "r²SCAN single point (14 atoms, 275 k-points): 10 s on 16 vCPUs (AMD EPYC).", "r²SCAN relaxation (14 atoms, 128 k-points, 4 steps): 8 s on 16 vCPUs (AMD EPYC).", "r²SCAN DFPT electron–phonon coupling with its ground state, Boltzmann resistivity and Eliashberg equations (14 atoms, 108 k-points, 4-point q-mesh, 2,048-point fine k- and q-mesh): 2.0 h on 60 vCPUs (Intel Xeon).", "Together these used 122 vCPU-hours."]}}